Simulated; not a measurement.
{"formula": "MgFe3Rh4", "space_group": "Pmmm", "property": "orbital make-up of the electronic states", "method": {"name": "r²SCAN, with Löwdin's projections of the states", "program": "our DFT code", "known_error": "In our tests on 61 crystals, our DFT code and VASP agreed within 0.05 eV on a centre and 1 point on a share nine times in ten, but another choice of orbitals often changes a share by 10 to 60% of itself, and typically moves a centre by 0.1 eV, or by 0.3 for an early metal's d and 0.7 for a metal's p."}, "notes": ["Our DFT code projects the states on free atoms' orbitals, made orthogonal by Löwdin's method, and our own script averages over energy, so counts and shares are approximate.", "A shell's centre is the mean energy of the middle 80% of its filled states, over all its element's atoms, and its marks are the means around their 10% and 90% points. Its count includes its share of the bonds, so a formally empty shell has one too.", "Energies are from the Fermi level, and states are counted down to −12 eV. A shell may have gaps between its marks, so its centre is a mean and needn't be a level. Weight in a distant band can pull a mark far out, and the centre too.", "Densities of states are of both spins, and are converged to about 5%, except beside narrow peaks and in dips. Those at the Fermi level are averaged over about 0.1 eV, so beside a steep edge they take in its tail.", "The rest of the states lies in shells that aren't named, such as most elements' outer s, or in no orbital, as between the atoms. Most metals' empty p shells aren't projected on, so their neighbours' counts and shares take in part of that weight.", "The remaining notes are on the crystal's structure and ground state.", "r²SCAN puts the magnetic metals Cr, Fe and Co too low in energy beside many of their compounds, so one that has been made can seem unstable, most of all where that element is among its competing phases.", "r²SCAN can give a metal moments that are too large, or that the real one lacks, and can choose the wrong order."], "caution": "The crystal's structure or ground state is in some doubt; see the notes after the results.", "structure": {"cell": {"a": 3.006, "b": 4.273, "c": 8.527}, "sites": [["Mg", "1a", 0, 0, 0], ["Fe", "1c", 0, 0, 0.5], ["Fe", "2r", 0, 0.5, 0.2478], ["Rh", "1f", 0.5, 0.5, 0], ["Rh", "1h", 0.5, 0.5, 0.5], ["Rh", "2s", 0.5, 0, 0.2604]], "relaxed_in": "r²SCAN", "starting_structure": "a calculated one from the Alexandria database"}, "values": {"filled_shells": {"Fe 3d": {"electrons_per_atom": 6.4, "centre_eV": -4.07, "lower_mark_eV": -5.7, "upper_mark_eV": -1.7}, "Rh 4d": {"electrons_per_atom": 8.5, "centre_eV": -2.97, "lower_mark_eV": -5.2, "upper_mark_eV": -1.3}}, "states_at_the_fermi_level_per_eV_per_atom": 0.29, "mean_states_per_eV_per_atom_in_ranges_from_the_fermi_level": {"−1.5 to 0 eV": 0.63, "−0.3 to 0 eV": 0.19, "0 to 0.3 eV": 0.6, "0 to 1.5 eV": 1.05}, "shares_at_the_fermi_level_percent": {"Fe 3d": 60, "Rh 4d": 19, "the rest": 21}, "states_at_the_fermi_level_per_eV_per_atom_of_its_element": {"Fe 3d": 0.46, "Rh 4d": 0.11}}, "ground_state": {"method": "r²SCAN", "program": "our DFT code", "energy_above_hull_meV_per_atom": 10, "magnetic_order": "ferromagnetic"}, "notes_on_the_results": {"notes": ["Within 1.5 eV of the Fermi level the density of states, per eV and atom and averaged over about 0.1 eV, is highest (1.41) at −1.25 eV. Within 1.5 eV of the Fermi level it is lowest (0.15) at −0.30 eV.", "The remaining notes are on the crystal's structure and ground state.", "The crystal lies 10 meV per atom above another structure of this formula, one built by analogy with a form of MgRh₄Zn₃, in space group R-3m.", "The ground state leaves out spin–orbit coupling, which is strong on Rh, and can change or remove the moments, and with them the order and any gap."]}, "run_times": {"this_property": ["Our DFT code, r²SCAN single point with density of states (8 atoms, 384 k-points, 2,640-point k-mesh for the density of states, spin-polarised): 51 s on 16 vCPUs (AMD EPYC)."]}}